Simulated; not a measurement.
{"formula": "HgZnS2", "space_group": "Pnma", "property": "Bader charges", "method": {"name": "r²SCAN+rVV10, with Bader's analysis of the density", "program": "our DFT code", "known_error": "In our tests on over 100 crystals, our DFT code's and VASP's mean charges of an element differed by 0.01 e in the median, and by about 0.3 e at most, in perchlorates, where our DFT code's match a calculation with all the electrons."}, "notes": ["A Bader charge is not an oxidation state: in a salt it's usually smaller, and in an alloy it also counts how the atoms share the space.", "Our own script averages the atoms' charges, and gives any maximum of the density on a bond between two like atoms of a non-metal or metalloid to those atoms.", "The values leave out spin–orbit coupling.", "The remaining notes are on the crystal's structure and ground state.", "Without spin–orbit coupling, a narrow gap in r²SCAN+rVV10 of a compound of Sb, Te, Hg or Tl can be too wide as well as too narrow."], "caution": "The crystal's structure or ground state is in some doubt; see the notes after the results.", "structure": {"cell": {"a": 6.487, "b": 3.825, "c": 14.087}, "sites": [["Hg", "4c", 0.1294, 0.25, 0.1201], ["Zn", "4c", 0.3162, 0.25, 0.8454], ["S", "4c", 0.1682, 0.25, 0.692], ["S", "4c", 0.2722, 0.25, 0.431]], "relaxed_in": "r²SCAN+rVV10", "starting_structure": "a calculated one from the Alexandria database"}, "values": {"mean_charges_e": {"Hg": 0.6, "Zn": 0.95, "S": -0.77}, "mean_basin_volumes_Å3": {"Hg": 23.4, "Zn": 13.0, "S": 25.5}}, "ground_state": {"method": "r²SCAN+rVV10", "program": "our DFT code", "energy_above_hull_meV_per_atom": 81, "magnetic_order": "none"}, "notes_on_the_results": {"notes": ["The remaining notes are on the crystal's structure and ground state.", "Another structure of this formula, one built by analogy in space group P-4m2, lies 44 meV per atom below the crystal."]}, "run_times": {"this_property": ["Our DFT code, r²SCAN+rVV10 single point with Bader charges (16 atoms, 112 k-points): 29 s on 4 vCPUs (Intel Xeon)."]}}